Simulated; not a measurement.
{"formula": "Li3AgS2", "space_group": "Ibam", "property": "relaxed structure and formation energy", "method": {"name": "r²SCAN", "program": "dft", "known_error": "On compounds other than oxides and halides in our tests, it missed measured formation enthalpies by 0.06 eV per atom and volumes by 1.6% on average. Its competing phases and elements may have used any of our builds. Put on one zero, their energies agreed within 0.13 meV per atom in nine of ten, but about one magnetic run in fifty ended in another state."}, "notes": ["A learned potential took the relaxation's first steps, and DFT finished it. No distortion of lower symmetry was looked for, except any that an order of spins or orbitals brings, so the crystal may be unstable against one.", "The hull is built from a list of measured and predicted phases of these elements, in the same method. Most of those were relaxed by a learned potential and then loosely by DFT, which in a few left the potential's cell as it was.", "In our tests the cohesive energies of 22 transition metals missed by 0.4 eV per atom on average, and a compound carries its elements' errors in proportion.", "A label such as Li1 counts that element's sites, in the structure's order.", "The formation energy is relative to bcc Li, fcc Ag and orthorhombic S₈.", "r²SCAN puts Cu's and Ag's filled d levels too high, so such a compound's gap is typically 0.6 to 1.1 eV too narrow, and can close."], "values": {"formation_energy_eV_per_atom": -1.159, "energy_above_hull_meV_per_atom": 8, "cohesive_energy_eV_per_atom": 3.41, "band_gap_eV": 2.67, "gap_is_direct": true, "least_direct_gap_eV": 2.67, "density_g_per_cm3": 3.1, "volume_Å3_per_atom": 17.24, "magnetic_order": "none", "dimensions_of_bonding": 3, "is_polar": false, "nearest_neighbours_Å": {"Ag–S": 2.35, "Li–S": 2.43}, "neighbours": {"Li1": "4 S at 2.55 Å [LiS₄ tetrahedron, angles 100 to 122°]", "Li2": "4 S (2 at 2.43 and 2 at 2.53 Å) [LiS₄ tetrahedron, angles 103 to 128°]", "Ag": "2 S at 2.35 Å (180° apart) and 2 Ag at 3.03 Å", "S": "1 Ag at 2.35 Å and 6 Li (2 at 2.43, 2 at 2.53 and 2 at 2.55 Å)"}, "shortest_distances_of_other_pairs_Å": {"Li–Li": 2.96, "Li–Ag": 3.13}, "lowest_mixture_of_other_formulas": [{"formula": "Li2S", "space_group": "Fm-3m", "share_of_atoms": 0.5, "formation_energy_eV_per_atom": -1.511, "structure_is_from": "the Materials Project"}, {"formula": "LiAgS", "space_group": "Fddd", "share_of_atoms": 0.5, "formation_energy_eV_per_atom": -0.824, "structure_is_by_analogy": true}], "energy_above_that_mixture_meV_per_atom": 8}, "structure": {"cell": {"a": 5.875, "b": 11.633, "c": 6.054}, "sites": [["Li", "4a", 0, 0, 0.25], ["Li", "8g", 0, 0.2647, 0.25], ["Ag", "4d", 0.5, 0, 0], ["S", "8j", 0.2108, 0.1401, 0]], "relaxed_in": "r²SCAN", "before_relaxation": {"source": "a calculated one, made by putting other elements into a structure from the Materials Project or the Crystallography Open Database and relaxing it with the learned potential PET-OMat", "space_group": "Ibam", "cell": {"a": 5.89, "b": 11.601, "c": 6.119}, "sites": [["Li", "4a", 0, 0, 0.25], ["Li", "8g", 0, 0.2654, 0.25], ["Ag", "4d", 0.5, 0, 0], ["S", "8j", 0.2101, 0.1404, 0]]}}, "notes_on_the_results": {"notes": ["Through its 4 S, Li1 shares edges with 4 Li, and corners with 12 Li (Li–S–Li 105 to 164°). Through its 4 S, Li2 shares edges with 5 Li, and corners with 10 Li (Li–S–Li 105 to 164°). That count leaves out Ag.", "Another structure of this formula, one built by analogy in space group Pmma, lies 14 meV per atom above the crystal.", "The relaxed crystal is itself among the listed phases, one built by analogy with a form of Li₃AuS₂.", "No moments survive from a start with parallel spins.", "The band gap is direct, at the zone-boundary point k = (0, 1, 0). The conduction bands are as low at Γ, to within 0.01 eV. Here k is in the reciprocal axes of the conventional cell."]}, "run_times": {"relaxation_and_ground_state": ["The learned potential PET-MAD, first guess at the structure, which DFT may not use (12 atoms): 10 s on 4 vCPUs (Intel Xeon).", "r²SCAN single point, 2 runs (12 atoms): 10 s (48 k-points, spin-polarised) and 13 s (200 k-points) on 4 vCPUs (Intel Xeon).", "r²SCAN relaxation (12 atoms, 48 k-points, 6 steps): 30 s on 4 vCPUs (Intel Xeon).", "r²SCAN single point with band energies, 2 runs (12 atoms, 48 k-points): 7 s (bands at 17 k-points) and 20 s (bands at 76 k-points) on 4 vCPUs (Intel Xeon).", "Together these used 6.0 vCPU-minutes."]}}